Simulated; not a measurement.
{"formula": "LaIn2PuTe4", "space_group": "P2/m", "property": "band gap", "method": {"name": "HSE06, without phonons or spin–orbit coupling", "program": "dft", "known_error": "We have no test on such magnets, and in our tests on four magnetic dioxides of actinides HSE06 missed the measured gap by 0.3 eV on average."}, "notes": ["Whether the gap is direct is judged in the zone of the magnetic cell, which is twice as large as the crystal's primitive cell and folds its bands.", "Spin–orbit coupling, which is left out, splits the 5f bands of plutonium, and may change this gap markedly.", "HSE06 with spin–orbit coupling isn't set up here for magnets.", "The remaining notes are on the crystal's structure and ground state.", "A partly filled 5f shell has several states in r²SCAN, and a calculation can end in one that is up to 0.1 eV per atom above the lowest, with another gap and another ranking of the magnetic orders. In our tests, r²SCAN's volumes for metals with moments on plutonium ran from 6% too small to 10% too large.", "The ground state's moments on plutonium are the spins alone, without the orbital moments that spin–orbit coupling brings. The real moments on plutonium, and their order, may be quite different, and in many such metals they vanish.", "The ground state's two gaps alone don't show whether spin–orbit coupling has inverted the bands.", "r²SCAN+rVV10 can choose the wrong magnetic order, or give one to a crystal that really has none."], "values": {"band_gap_eV": 0.6, "gap_type": "indirect", "least_direct_gap_eV": 0.66, "band_gap_with_spin_orbit_eV": null}, "structure": {"cell": {"a": 7.866, "b": 4.521, "c": 8.405, "beta": 108.11}, "sites": [["La", "1a", 0, 0, 0], ["In", "1f", 0, 0.5, 0.5], ["In", "1g", 0.5, 0, 0.5], ["Pu", "1e", 0.5, 0.5, 0], ["Te", "2m", 0.2631, 0, 0.7733], ["Te", "2n", 0.249, 0.5, 0.2301]], "relaxed_in": "r²SCAN+rVV10", "starting_structure": "a calculated one from the Alexandria database"}, "ground_state": {"method": "r²SCAN+rVV10", "program": "dft", "energy_above_hull_meV_per_atom": 91, "band_gap_eV": 0.07, "band_gap_with_spin_orbit_eV": 0.12, "magnetic_order": "antiferromagnetic"}, "run_times": {"this_property": ["HSE06 single point with band energies, 3 runs (16 atoms, 18 k-points, spin-polarised): from 8.2 min to 14 min (both of those: bands at 7 k-points) on 32 vCPUs (AMD EPYC), summing to 35 min.", "PBEsol+U single point, 2 runs (16 atoms, 6 k-points, spin-polarised): 20 to 25 s each on 4 vCPUs.", "PBEsol+U search for the lowest filling of the orbitals (16 atoms, 6 k-points, spin-polarised, light settings): 3.5 min on 4 vCPUs (Intel Xeon).", "Together these used 19 vCPU-hours."]}}